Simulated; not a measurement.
{"formula": "Y8CoGa2", "space_group": "C2/m", "property": "Bader charges", "method": {"name": "r²SCAN, with Bader's analysis of an all-electron density by linearised augmented plane waves (LAPW), on the structure that was relaxed by PAW", "program": "The DFT code, after a first analysis in the DFT code", "known_error": "LAPW is used since a first analysis by PAW showed a very flat density between the atoms. There a small change of the density can create, remove or multiply the electrons outside the atoms, and the DFT code warns that even a small error or strain can change an atom's charge by over 1 e. We give no figure for LAPW's own error, and these values are for one functional, one volume and one k-mesh, and for its default basis. A larger basis can still change or remove a faint maximum."}, "notes": ["Sites are numbered by element in the order of the structure's list, and are given only where an element's atoms differ by 0.05 e or more.", "A Bader charge is not an oxidation state: in a salt it's usually smaller, and in an alloy it also counts how the atoms share the space.", "Our own script averages the atoms' charges, and gives any maximum of the density on a bond between two like atoms of a non-metal or metalloid to those atoms.", "Electrons between the atoms, as in an electride, count as an atom's unless the density has a maximum there.", "The remaining notes are on the crystal's structure and ground state.", "r²SCAN puts the magnetic metals Cr, Fe and Co too low in energy beside many of their compounds, so one that has been made can seem unstable, most of all where that element is among its competing phases.", "r²SCAN can give a metal moments that are too large, or that the real one lacks, and can choose the wrong order."], "caution": "The crystal's structure or ground state is in some doubt; see the notes after the results.", "structure": {"cell": {"a": 18.437, "b": 4.967, "c": 6.608, "beta": 103.8}, "sites": [["Y", "4i", 0.0888, 0, 0.4531], ["Y", "4i", 0.1546, 0, 0.9774], ["Y", "4i", 0.2936, 0, 0.6795], ["Y", "4i", 0.4756, 0, 0.2105], ["Co", "2a", 0, 0, 0], ["Ga", "4i", 0.3138, 0, 0.2488]], "relaxed_in": "r²SCAN", "starting_structure": "a calculated one from the Alexandria database"}, "values": {"mean_charges_e": {"Y": 1.01, "Co": -2.91, "Ga": -2.49}, "charges_of_unlike_sites_e": {"Y1": 0.86, "Y2": 1.11, "Y3": 1.11, "Y4": 0.96}, "mean_basin_volumes_Å3": {"Y": 22.2, "Co": 38.0, "Ga": 38.0}, "electrons_outside_the_atoms_per_formula_unit": 0.19}, "ground_state": {"method": "r²SCAN", "program": "dft", "energy_above_hull_meV_per_atom": 73, "magnetic_order": "antiferromagnetic", "kind_of_order_is_decided_in_this_method": false}, "notes_on_the_results": {"notes": ["The density has maxima away from the nuclei, whose 0.19 electrons per formula unit belong to no atom.", "Those maxima are faint: on the way to a nearby nucleus the density falls by at most 0.35%. The charges of a formula unit's atoms add up to the electrons outside the atoms, and so depend on them too.", "No other run in this record confirms LAPW's figures.", "The LAPW run was spin-polarised, and its cell of 22 atoms ended with an absolute magnetisation of 6.85 μB, for the first analysis's 6.79.", "The remaining notes are on the crystal's structure and ground state.", "The magnetic order is undecided, since the lowest states are too close to rank with confidence."]}, "run_times": {"this_property": ["r²SCAN single point with Bader charges (22 atoms, 160 k-points, spin-polarised): 3.4 min on 16 vCPUs (AMD EPYC).", "r²SCAN all-electron LAPW single point with Bader charges (22 atoms, 160 k-points, spin-polarised): 7.7 min on 16 vCPUs (Intel Xeon).", "Together these used 3.0 vCPU-hours."]}}